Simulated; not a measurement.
{"formula": "Hf5Mn4Cu", "space_group": "P4/mmm", "property": "electric field gradients and quadrupole couplings", "method": {"name": "r²SCAN", "program": "dft", "known_error": "In our tests on 74 crystals, none a known magnet or with a U, 83 quadrupole couplings lay typically 10% from the measured ones, but small ones can be far off, and in four salts with nearly degenerate d orbitals Fe's Mössbauer splittings were mostly 1.6 to 3 times too large."}, "notes": ["The gradients are for atoms at rest. Vzz is the tensor's principal value of largest size. A coupling is the size of eQVzz/h, for the isotope's tabulated quadrupole moment Q (Stone, IAEA, INDC(NDS)-0833, 2021). A site's number counts its element's sites in the structure's order.", "Spin–orbit coupling is left out, which can move the gradients at and beside Hf. In our tests it moved some heavy elements' by next to nothing, and Bi's in Bi₂Se₃ by over half.", "The gradients are those of the magnetic state, whose order, uneven filling of the orbitals or slight distortion can give a site a gradient or an asymmetry that the structure's symmetry forbids. Where it makes a site's atoms differ, the largest is given. An NQR line leaves out the hyperfine field of that order, which would split it.", "The remaining notes are on the crystal's structure and ground state.", "r²SCAN can give a metal moments that are too large, or that the real one lacks, and can choose the wrong order.", "r²SCAN's large moments on Mn made several metals' volumes over 5% too large in our tests."], "caution": "The crystal's structure or ground state is in some doubt; see the notes after the results.", "values": {"sites": {"Hf1": {"Vzz_1e21_V_per_m2": -3.9, "asymmetry": 0.0, "isotope": "177Hf", "quadrupole_coupling_size_MHz": 318, "highest_NQR_line_MHz": 68.1}, "Hf2": {"Vzz_1e21_V_per_m2": 2.33, "asymmetry": 0.0, "isotope": "177Hf", "quadrupole_coupling_size_MHz": 190, "highest_NQR_line_MHz": 40.7}, "Hf3": {"Vzz_1e21_V_per_m2": 4.82, "asymmetry": 0.0, "isotope": "177Hf", "quadrupole_coupling_size_MHz": 393, "highest_NQR_line_MHz": 84.2}, "Mn1": {"Vzz_1e21_V_per_m2": -0.85, "asymmetry": 0.0, "isotope": "55Mn", "quadrupole_coupling_size_MHz": 6.76, "highest_NQR_line_MHz": 2.03}, "Mn2": {"Vzz_1e21_V_per_m2": 1.88, "asymmetry": 0.0, "isotope": "55Mn", "quadrupole_coupling_size_MHz": 15.0, "highest_NQR_line_MHz": 4.49}, "Cu": {"Vzz_1e21_V_per_m2": -3.16, "asymmetry": 0.0, "Vzz_axis": "along c", "isotope": "63Cu", "quadrupole_coupling_size_MHz": 16.8, "highest_NQR_line_MHz": 8.4}}}, "structure": {"cell": {"a": 3.174, "c": 16.679}, "sites": [["Hf", "1a", 0, 0, 0], ["Hf", "2g", 0, 0, 0.2165], ["Hf", "2g", 0, 0, 0.3987], ["Mn", "2h", 0.5, 0.5, 0.1095], ["Mn", "2h", 0.5, 0.5, 0.3092], ["Cu", "1d", 0.5, 0.5, 0.5]], "relaxed_in": "r²SCAN", "starting_structure": "a calculated one from the Alexandria database"}, "ground_state": {"method": "r²SCAN", "program": "dft", "energy_above_hull_meV_per_atom": 121, "magnetic_order": "antiferromagnetic", "kind_of_order_is_decided_in_this_method": false}, "notes_on_the_results": {"notes": ["By Löwdin's projections, Cu's d orbitals hold 9.64 electrons, and dxy + dx²−y² − (dxz + dyz)/2 − dz² is −0.01, with z along the axis of Vzz. These counts move charge from anions to cations, so they compare only between sites with like neighbours, and to about 0.03 electron. A positive imbalance makes Vzz more positive, but uneven p orbitals, which aren't counted, often outweigh it.", "At Hf1, Hf2, Hf3, Mn1 and Mn2, a coarser mesh of k-points may change the gradient by up to a quarter, or by 0.04 × 10²¹ V/m² where it is small.", "The remaining notes are on the crystal's structure and ground state.", "The magnetic order is undecided, since the lowest states are too close to rank with confidence."]}, "run_times": {"this_property": ["r²SCAN single point with electric field gradients, 2 runs (20 atoms, spin-polarised): 2.7 min (242 k-points) and 4.0 min (578 k-points) on 16 vCPUs (Intel Xeon).", "r²SCAN single point (20 atoms, 256 k-points, spin-polarised): 2.0 min on 16 vCPUs (Intel Xeon).", "Together these used 2.3 vCPU-hours."]}}